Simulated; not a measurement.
{"formula": "Rb2MnBr6", "space_group": "Fm-3m", "property": "refractive index and optical absorption", "method": {"name": "r²SCAN+U+rVV10 by independent particles, moved to HSE06's gap, without excitons, local fields, phonons or spin–orbit coupling", "program": "dft", "known_error": "We have no test on magnets, and in our tests on 54 other crystals with direct gaps over 1.2 eV, it missed the refractive index measured below the gap by 3% on average."}, "notes": ["HSE06 can hold up moments and open a false gap in a compound that is really a metal, as many with one d electron or a mixed valence are.", "The onsets share the error of HSE06's gap. In our tests on 44 magnetic insulators of 3d metals, HSE06 missed the measured gap, mostly an edge of absorption, by 0.7 eV on average, and was usually too wide.", "The remaining notes are on the crystal's structure and ground state.", "In our tests on five chlorides and bromides, the gap in r²SCAN with a U was up to 1.5 eV too narrow.", "r²SCAN+U+rVV10 can choose the wrong magnetic order, or give one to a crystal that really has none."], "caution": "Some of these results are doubtful; see the notes after them.", "values": {"refractive_index_at_long_wavelengths": 2.36, "electronic_permittivity": 5.59, "refractive_index_at_589_nm": 2.08, "abbe_number": null, "onset_of_direct_absorption_at_1_per_μm_eV": 1.46, "onset_above_band_gap_eV": 0.35, "onset_of_direct_absorption_at_10_per_μm_eV": 1.64, "direct_absorption_at_589_nm_per_μm": 49, "efficiency_of_an_ideal_solar_cell_0.5_μm_thick_by_direct_absorption_percent": 23.1}, "structure": {"cell": {"a": 10.295}, "sites": [["Rb", "8c", 0.25, 0.25, 0.25], ["Mn", "4a", 0, 0, 0], ["Br", "24e", 0.2408, 0, 0]], "relaxed_in": "r²SCAN+U+rVV10 (U = 1.7 eV on Mn)", "starting_structure": "a calculated one from the Alexandria database"}, "ground_state": {"method": "r²SCAN+U+rVV10", "program": "dft", "energy_above_hull_meV_per_atom": 25, "magnetic_order": "antiferromagnetic"}, "notes_on_the_results": {"notes": ["Every transition is moved up by 0.68 eV, which makes the least direct gap 1.14 eV, as in HSE06. The band gap in HSE06 is 1.11 eV, and without phonons nothing is absorbed between the two.", "The transition across r²SCAN+U+rVV10's least direct gap is forbidden or nearly so: its Kane energy 2|p|²/m is under 0.01 eV. The first transition at that point whose mean Kane energy is 1 eV or more lies 2.38 eV higher.", "Direct absorption that is under 1 per μm, but can still matter in a thick piece, begins at the least direct gap of 1.14 eV.", "The polarisations' onsets lie close together: their spread, from where one reaches 1 per μm to where all do, is 0.04 eV.", "Up to 8 eV, the mean ε₂, smoothed by 0.1 eV, has peaks of 9.5 at 1.8 eV, 4.7 at 4.1 eV and 1.3 at 6.4 eV.", "Light of 589 nm lies above the direct gap, so the index there is the real part of a complex one, which we haven't tested and which can change fast with the wavelength. The mean index doesn't rise from 656 nm to 486, where it is 2.33 and 1.36, so it has no Abbe number.", "Sunlight (AM1.5G) offers 44.0 mA/cm² above the band gap of 1.11 eV, of which a film 500 nm thick on a mirror, with no reflection at its front, absorbs 31.0. With only the radiative loss of a perfect absorber with that gap, a film's efficiency would be 23.1%. That is as uncertain as the absorption near the edge.", "The shift exceeds the gap that it corrects, so the strength of the absorption near the edge is uncertain. Where that absorption is strong, the index is uncertain too, even at long wavelengths. In a magnet one shift for all transitions is crude, and those within an ion's own shell, which colour many such crystals, are missing. Its magnetic order, with its orbitals, has less symmetry than the given structure, and so adds to any difference between polarisations. Domains, or warmth, would average that part out.", "The order of its spins splits polarisations that the given structure makes alike, so the spread of the onsets is unsure, and the birefringence may owe something to that order."]}, "run_times": {"this_property": ["HSE06 single point with band energies (18 atoms, 16 k-points, bands at 2 k-points, spin-polarised): 46 s on 16 vCPUs (Intel Xeon).", "r²SCAN+U+rVV10 single point with independent-particle optics (18 atoms, 256 k-points, 181 bands, k·p interpolation between the k-points, spin-polarised): 2.8 min on 16 vCPUs (Intel Xeon).", "r²SCAN+U+rVV10 single point with independent-particle optics (18 atoms, 256 k-points, 1 k-point for the optics, 34 empty bands, spin-polarised): 75 s on 16 vCPUs (Intel Xeon).", "Together these used 77 vCPU-minutes."]}}